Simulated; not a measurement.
{"property": "capture of carriers at a defect's level", "host": "β-Si₃N₄", "formula": "Si3N4", "space_group": "P6_3/m", "defect": "a vacancy of N next to a vacancy of Si", "symbol": "v_N–v_Si", "level": "(-1/-2)", "lies_on": "site 1 of N's 2 kinds (3 Si at a mean 1.73 Å in the crystal)", "method": "Every value is calculated by DFT, and not measured, in our plane-wave PAW DFT code. Each is under its method's name: the screened hybrid HSE06; DD-r²SCAN, which is r²SCAN with a share of 1/ε∞ = 0.248 of unscreened exact exchange; the middle-range hybrid HISS; or plain r²SCAN, whose gap is too narrow. The cell has 168 sites, on r²SCAN's lattice, with one mean-value k-point and smooth cutoffs centred on 480 eV (HSE06 and HISS) and 510 eV (DD-r²SCAN and r²SCAN). Each charge's start came from a search of many sites, shapes and spins in r²SCAN and HSE06, on an earlier build. HSE06 relaxed those starts. To find two states that a downhill path joins, one charge's structure is then given the other charge and relaxed. Each method relaxed both states at those spins, and followed each along the line through the minima, with closed shells kept unpolarised. Lower electronic states were searched for at both minima's structures, and not at the other points. The points take a looser SCF tolerance than the default, which moved a test's energy by under 0.2 meV. Where the carrier leaves its orbital on the defect, the difference of the two curves is extended as a straight line. Levels have Kumagai and Oba's correction (Phys. Rev. B 89, 195205), and count from that method's own band edges. The ions beyond the cell are added, as a second vibration that a point charge displaces, to the relaxation energies, Huang–Rhys factors, light, barriers and cross-sections. Cross-sections follow Alkauskas, Yan and Van de Walle (Phys. Rev. B 90, 075202), on each method's anharmonic curves. All take HSE06's electron–phonon coupling with the bands within 26 meV of the edge, uncorrected for the cell's charge, and a point charge's Sommerfeld factor at HSE06's harmonic mean mass. That analysis is by our own code. There is no spin–orbit coupling, dispersion term, vibrational entropy or narrowing of the gap by vibrations.", "lab_check": {"result": "This kind missed most of the marks that were set before it was compared with measurements. Only its levels passed. The figures are HSE06's, mostly for Si, Ge and GaN, and no gate oxide or silicon nitride was checked.", "levels": "Passed in HSE06 and DD-r²SCAN, and missed in the other two. 55 of 57 were found, and missed by 0.13 eV on average (10% of the gap), and by up to 0.67. DD-r²SCAN's missed by 0.13, HISS's by 0.18 and r²SCAN's by 0.28. Differences within a host missed by 0.14 eV, which is 90% of their mean size, though those over 0.2 eV had the right sign in 93% of pairs. The only three in oxides (Ga₂O₃ and ZnO) were all about 0.4 eV too shallow (34 to 71% of their depth). HSE06's gaps of GaN and AlN are 8% too narrow, and the other hybrids' 5 to 16% too wide. Oxides' gaps may be further off.", "relaxation_energies": "Missed. 20 were too large by 0.17 eV on average (53% of the measured mean), as an offset and not a factor, and the other hybrids' were larger still. In GaN about 0.07 eV of that comes from how the measured ones are defined. Changes within a host were good to 28%, and those over 0.1 eV had the right sign in 96% of pairs. Ten phonon energies were 37% too low, largely as they leave out the ions beyond the cell.", "light": "Missed. All 16 energies were too low, by 0.45 eV on average (17%; DD-r²SCAN's missed by 12% and HISS's by 11%) and by up to 1.3 in ZnO, though changes over 0.2 eV within a host all had the right sign. Ten widths in GaN were within 11% on average, but their order was unreliable.", "cross_sections": "Missed badly. 30 of 44 got a value. The 16 that release under three times their relaxation energy were off by a median factor of 10, and by up to 10⁵. The other 14 were off by a median factor of about 6,000, and by up to 10¹⁰ or more, nearly all too low, as were all 7 at attractive centres.", "barriers": "Missed. The cross-sections' own had a value for only 11, which missed by 0.02 eV on average, or as much as their size. Of the 16 classical barriers on the curves, 8 were under 0.1 eV, and the rest were 0.12 to 2.3 eV. So a high barrier or a small cross-section here doesn't show that the real capture is slow."}, "known_error": "A random sample, of 69 levels of 25 defects, was repeated in HSE06 in a cell about twice as large, at one k-point. In gaps over 2 eV the levels moved by 0.3% of the gap on average, the relaxation energies by 1.5% of their mean and the barriers by 5% of theirs. In narrower gaps those were 1.3%, 7% and 27%, the last mostly in a few cases. Cross-sections typically moved under twofold, but at worst by over 10⁵ (in Ge). By the later, fuller set of those repeats, about one in nine distances between the minima, and one in seven Huang–Rhys factors, moved by 10% or more. Searching 26 crossings in all coordinates changed their barriers by about 20% of their mean, and lowered 5 by over 0.1 eV. In a small cell, VASP's HSE06 repeated 172 sums of the two relaxation energies to 0.3% of their mean in the wider gaps, and to 0.5% in the narrower. In one more it ended in another electronic state, and was 55% higher. A barrier that rests on an extended curve is rough. Searching 61 defects again, with three times the random moves, found a lower state at 7 of their 183 stable charges (4%).", "definitions": "Q is the mass-weighted distance along the straight line from the higher charge's minimum (x = 0) to the lower's (x = 1). A charge's relaxation energy is its energy at the other's structure above its own minimum. Its phonon energy is from the cell's curvature along Q about that minimum, and its Huang–Rhys factor counts the phonons in its relaxation. A barrier on the curves is the least classical energy at which the two states meet, with the carrier at its band's edge. Tunnelling or a crossing off the line can make a real activation energy far lower, and a repulsive centre's field adds to it. Marcus's is (released − λ)²/4λ, for the mean relaxation energy λ, where the two are within twofold. A capture is inverted if it releases more than the final charge's relaxation energy. Light's energies are vertical ones, between the level and that band's edge. They're given where they lie in the gap and both charges keep the carrier on the defect, and don't show that it glows. A width is at half height, for a Gaussian. It takes one vibration along the line for all those in the cell, and so is narrower than they would give wherever soft and stiff ones both take part. A cross-section is for direct capture by many phonons alone, into one final structure, and is the coefficient over √(3kT/m), with the density-of-states mass. It leaves out capture through excited or hydrogen-like states, other vibrations, Auger capture and light, so a real one can be far larger. The carrier is taken to be in its band, though many oxides trap holes by themselves. A host's atom between the sites, with an empty site beside it, has sometimes just swung aside by about 1 Å, with its bonds whole. A small v is a vacancy.", "notes_with_values_in_HSE06_unless_they_name_another_method": ["Some of these results are doubtful; see the notes after them."], "band_gap_eV": {"HSE06": 5.77, "DD-r²SCAN": 6.95, "HISS": 6.62, "r²SCAN": 4.99}, "level_above_valence_band_eV": {"HSE06": 0.71, "DD-r²SCAN": 0.85, "HISS": 2.24, "r²SCAN": 0.66}, "distance_between_the_minima_u½Å": {"HSE06": 0.73, "DD-r²SCAN": 0.78, "HISS": 1.33, "r²SCAN": 0.48}, "longest_move_of_an_atom_Å": {"HSE06": 0.09, "DD-r²SCAN": 0.1, "HISS": 0.2, "r²SCAN": 0.04}, "part_of_each_relaxation_energy_from_ions_beyond_the_cell_eV": 0.21, "states": [{"charge": -1, "net_spin_μB": 0, "structure_in_HSE06": "A 4-fold site of Si is empty. A 3-fold site of N is empty. The two empty sites are 1.73 Å apart.", "relaxation_energy_eV": {"HSE06": 0.41, "DD-r²SCAN": 0.44, "HISS": 0.99, "r²SCAN": 0.3}, "phonon_energy_meV": {"HSE06": 56, "DD-r²SCAN": 57, "HISS": 62, "r²SCAN": 59}, "Huang_Rhys_factor": {"HSE06": 5.1, "DD-r²SCAN": 5.7, "HISS": 14.0, "r²SCAN": 3.2}}, {"charge": -2, "net_spin_μB": 1, "structure_in_HSE06": "A 4-fold site of Si is empty. A 3-fold site of N is empty. The two empty sites are 1.73 Å apart.", "relaxation_energy_eV": {"HSE06": 0.45, "DD-r²SCAN": 0.53, "HISS": 1.03, "r²SCAN": 0.3}, "phonon_energy_meV": {"HSE06": 66, "DD-r²SCAN": 69, "HISS": 63, "r²SCAN": 62}, "Huang_Rhys_factor": {"HSE06": 5.3, "DD-r²SCAN": 6.3, "HISS": 15.0, "r²SCAN": 3.2}}], "electron_capture": {"reaction": "v_N–v_Si(-1) + e⁻ → v_N–v_Si(-2)", "centre": "repulsive", "energy_released_eV": {"HSE06": 5.06, "DD-r²SCAN": 6.1, "HISS": 4.39, "r²SCAN": 4.33}, "barrier_on_the_curves_eV": {"HSE06": "over 2.5", "DD-r²SCAN": "over 2.5", "HISS": "not found, as the level stops moving", "r²SCAN": "over 2.5"}, "Marcus's_barrier_eV": {"HSE06": "over 2.5", "DD-r²SCAN": "over 2.5", "HISS": "over 2.5", "r²SCAN": "over 2.5"}, "emitted_light_eV": {"HSE06": 4.6, "DD-r²SCAN": 5.57, "HISS": 3.36, "r²SCAN": 4.02}, "its_width_at_0_K_eV": {"HSE06": 0.48, "DD-r²SCAN": 0.53, "HISS": 0.65, "r²SCAN": 0.42}, "absorbed_light_that_frees_the_carrier_eV": {"HSE06": 5.46, "DD-r²SCAN": 6.54, "HISS": 5.38, "r²SCAN": 4.63}, "doubts_on_the_cross_section": "In HSE06 the capture releases over three times its relaxation energy, where one vibration gives far too little, and other routes usually take over.", "direct_multiphonon_cross_section_at_300_K_cm²": {"HSE06": "under 1e-24", "DD-r²SCAN": "under 1e-24", "r²SCAN": "under 1e-24"}, "in_HSE06": {"coupling_eV_per_u½Å": 0.012, "coupling_taken_at": "v_N–v_Si(-1)", "Sommerfeld_factor_at_300_K": 0.0019}}, "hole_capture": {"reaction": "v_N–v_Si(-2) + h⁺ → v_N–v_Si(-1)", "centre": "attractive", "energy_released_eV": {"HSE06": 0.71, "DD-r²SCAN": 0.85, "HISS": 2.24, "r²SCAN": 0.66}, "barrier_rests_on_an_extended_curve_in": "HISS", "barrier_on_the_curves_eV": {"HSE06": 0.07}, "Marcus's_barrier_eV": {"HSE06": 0.05, "DD-r²SCAN": 0.07, "HISS": 0.37, "r²SCAN": 0.1}, "emitted_light_eV": {"HSE06": 0.31, "DD-r²SCAN": 0.41, "HISS": 1.25, "r²SCAN": 0.36}, "its_width_at_0_K_eV": {"HISS": 0.61}, "absorbed_light_that_frees_the_carrier_eV": {"HSE06": 1.17, "DD-r²SCAN": 1.38, "HISS": 3.26, "r²SCAN": 0.97}, "doubts_on_the_cross_section": "A value over 4.2e-14 cm² passes what s-wave scattering allows at 300 K, so it only shows that the capture is very fast.", "direct_multiphonon_cross_section_at_300_K_cm²": {"HSE06": 6.2e-14, "DD-r²SCAN": 3.6e-14, "HISS": 3.5e-16, "r²SCAN": 2.2e-14}, "its_range_among_the_hybrids_in_decades": 2.2, "in_HSE06": {"coupling_eV_per_u½Å": 0.049, "coupling_taken_at": "v_N–v_Si(-1)", "Sommerfeld_factor_at_300_K": 41.0, "coefficient_at_300_K_cm³_per_s": 7.2e-07, "cross_section_cm²": {"150 K": 1.2e-13, "450 K": 4.5e-14}, "its_activation_energy_near_300_K_eV": -0.02}}, "agreement_between_methods": {"the_level_lies": {"in the gap's lower half": "HSE06, DD-r²SCAN, HISS and r²SCAN"}, "the_lower_barrier_on_the_curves_is": {"the hole's": "HSE06, DD-r²SCAN and r²SCAN"}, "the_electron's_capture_is": {"inverted": "HSE06, DD-r²SCAN, HISS and r²SCAN"}, "the_hole's_capture_is": {"inverted": "HSE06, DD-r²SCAN, HISS and r²SCAN"}, "range_of_λ_among_the_hybrids_as_percent_of_its_mean": 90}, "atoms_in_HSE06": {"orbital_that_takes_the_carrier": "By Löwdin's projections at x = 0.5 and one k-point, which can make like atoms differ, it has 33% on N1 (mostly p), 16% on N2 (mostly p) and 16% on N3 (mostly p), and 8% on the half of the atoms that is furthest from the defect.", "bonds_and_near_distances_that_change_most_Å_from_-1_to_-2": ["N3–N1 2.934 → 3.024", "N2–N1 2.933 → 3.023", "N2–N3 3.061 → 3.107", "N2–Si3 1.660 → 1.619", "Si4–N3 1.660 → 1.619", "N2–Si5 1.672 → 1.632", "N3–Si6 1.672 → 1.632", "Si4–N5 1.738 → 1.758", "Si3–N6 1.738 → 1.758"], "shortest_distances_between_a_vacancy's_neighbours_Å": ["Si–Si 2.57 → 2.58 (3.00 in the perfect crystal)", "N–N 2.93 → 3.02 (2.81 in the perfect crystal)", "N–N 2.93 → 3.02 (2.81 in the perfect crystal)", "N–N 3.06 → 3.11 (2.91 in the perfect crystal)"], "columns": "atom | place at x = 0, in Å from the defect's middle | move to x = 1, in Å | moments at x = 0 and 1, in μB | Bader charges likewise", "nearest_atoms": ["Si1 | 2.11 0.00 0.00 | -0.01 0.01 0.00 | 0.00 0.00 | 2.38 2.39", "Si2 | 0.56 -2.05 0.00 | 0.00 0.00 0.00 | 0.00 0.00 | 2.37 2.35", "N1 | -2.04 -0.60 0.00 | -0.02 -0.09 0.00 | 0.00 0.66 | -1.83 -1.72", "N2 | -0.67 1.49 1.53 | -0.01 0.02 0.02 | 0.00 0.05 | -1.99 -2.27", "N3 | -0.67 1.49 -1.53 | -0.01 0.02 -0.02 | 0.00 0.05 | -1.99 -2.27", "Si3 | -0.70 0.53 2.88 | 0.00 0.03 -0.02 | 0.00 0.00 | 3.19 3.19", "Si4 | -0.69 0.53 -2.89 | 0.00 0.03 0.02 | 0.00 0.00 | 3.19 3.19", "Si5 | -0.91 3.15 1.46 | 0.00 -0.02 0.00 | 0.00 0.01 | 3.18 3.18", "Si6 | -0.91 3.15 -1.46 | 0.00 -0.02 0.01 | 0.00 0.01 | 3.18 3.18", "N4 | -1.75 3.63 0.00 | 0.02 0.04 0.00 | 0.00 0.00 | -2.35 -2.39", "N5 | -2.09 -0.50 -2.93 | 0.01 -0.02 -0.01 | 0.00 0.00 | -2.39 -2.40", "N6 | -2.10 -0.50 2.93 | 0.01 -0.02 0.01 | 0.00 0.00 | -2.40 -2.40"]}, "curves_in_HSE06": {"columns": "x | Q in u½Å | the cell's energy in eV above its own minimum, of v_N–v_Si(-1) | of v_N–v_Si(-2). Brackets mark a point that the curve leaves out, as one charge's electrons are changing their state there or before it, and a dash one that wasn't obtained.", "points": ["-3.56 | -2.58 | 2.601 | 4.379", "-2.62 | -1.90 | 1.402 | 2.770", "-1.72 | -1.25 | 0.603 | 1.598", "-0.84 | -0.61 | 0.141 | 0.767", "0.00 | 0.00 | 0.000 | 0.247", "0.25 | 0.18 | 0.012 | 0.143", "0.50 | 0.36 | 0.050 | 0.065", "0.75 | 0.54 | 0.113 | 0.017", "1.00 | 0.73 | 0.200 | 0.000", "1.73 | 1.26 | 0.604 | 0.153", "2.43 | 1.77 | 1.216 | 0.615", "3.14 | 2.27 | (2.074) | 1.412", "3.86 | 2.80 | (3.269) | 2.611"]}, "host_crystal": {"primitive_cell_Å": ["0.0000 0.0000 -2.9061", "3.8027 -6.5865 0.0000", "-7.6055 0.0000 0.0000"], "supercell_matrix": [[0, 2, 1], [0, 1, -1], [-4, -1, 0]], "nearest_image_Å": 13.2, "means_over_directions_in_r²SCAN": {"optical_permittivity": 4.02, "static_permittivity": 7.75, "mean_longitudinal_optical_phonon_meV": 130}, "masses_of_one_band_and_valley_in_HSE06": {"electron": {"density_of_states": 0.71, "harmonic_mean": 0.47}, "hole": {"density_of_states": 1.0, "harmonic_mean": 0.96}}}, "notes_on_the_results": {"notes_with_values_in_HSE06_unless_they_name_another_method": ["This v_N–v_Si(-1) lies 1.68 eV above the lowest that was found at that charge, which lies on site 2 of N's 2 kinds (3 Si at a mean 1.74 Å in the crystal). The level between the two charges' lowest states, which needs a change of site, is at 2.39 eV from the valence band's edge.", "At its own structure v_N–v_Si(-1) has a lower electronic state than the one whose values are given: by 0.71 eV in HSE06 (net spin 2 μB), 1.05 eV in DD-r²SCAN (net spin 2 μB) and 0.23 eV in r²SCAN (net spin 2 μB).", "At the other charge's structure v_N–v_Si(-1) has a lower electronic state than the one whose values are given: by 0.60 eV in HSE06 (net spin 2 μB), 0.97 eV in DD-r²SCAN (net spin 2 μB) and 0.24 eV in r²SCAN (net spin 0 μB).", "v_N–v_Si(-2) is never the lowest charge (a negative U), by at least 0.00 eV: -1 and -3 are equal at 2.39 eV from the valence band's edge, though their lowest states and its own aren't all on one kind of site.", "In HISS the level stops moving along the line before it reaches the conduction band. An excited state, which an extended curve may follow, or other motions could still take it there, so this doesn't show that electrons are captured slowly."]}, "run_times": ["HSE06 relaxation and search for lower electronic states in our DFT code, 4 runs (166 atoms): 15 to 68 s each on one H100.", "HSE06 in our DFT code: both charges' relaxations, the points of both curves, and the searches for lower electronic states (166 atoms): 216 s on one H100.", "HSE06 relaxation of the perfect supercell, and band edges in the primitive cell, in our DFT code (168 atoms): 27 s on one H200.", "HSE06 electron–phonon couplings with the band edges in our DFT code (166 atoms): 56 s on one H100.", "DD-r²SCAN in our DFT code: both charges' relaxations, the points of both curves, and the searches for lower electronic states (166 atoms): 275 s on one H100.", "DD-r²SCAN relaxation of the perfect supercell, and band edges in the primitive cell, in our DFT code (168 atoms): 17 s on one H200.", "HISS in our DFT code: both charges' relaxations, the points of both curves, and the searches for lower electronic states (166 atoms): 323 s on one H100.", "HISS relaxation of the perfect supercell, and band edges in the primitive cell, in our DFT code (168 atoms): 37 s on one H200.", "r²SCAN in our DFT code: both charges' relaxations, the points of both curves, and the searches for lower electronic states (166 atoms): 3,940 s on 32 vCPUs (Intel Xeon).", "r²SCAN relaxation of the perfect supercell, and band edges in the primitive cell, in our DFT code (168 atoms): 12 s on 32 vCPUs (AMD EPYC)."]}